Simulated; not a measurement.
{"formula": "Sr2Ni4Sb3As", "space_group": "P-4m2", "property": "Bader charges", "method": {"name": "r²SCAN, with Bader's analysis of the density", "program": "our DFT code", "known_error": "In our tests on over 100 crystals, our DFT code's and VASP's mean charges of an element differed by 0.01 e in the median, and by about 0.3 e at most, in perchlorates, where our DFT code's match a calculation with all the electrons."}, "notes": ["Sites are numbered by element in the order of the structure's list, and are given only where an element's atoms differ by 0.05 e or more.", "A Bader charge is not an oxidation state: in a salt it's usually smaller, and in an alloy it also counts how the atoms share the space.", "Our own script averages the atoms' charges, and gives any maximum of the density on a bond between two like atoms of a non-metal or metalloid to those atoms.", "Electrons between the atoms, as in an electride, count as an atom's unless the density has a maximum there.", "The values leave out spin–orbit coupling."], "structure": {"cell": {"a": 4.442, "c": 10.065}, "sites": [["Sr", "2g", 0, 0.5, 0.2505], ["Ni", "1a", 0, 0, 0], ["Ni", "1b", 0.5, 0.5, 0], ["Ni", "2g", 0, 0.5, 0.6142], ["Sb", "1c", 0.5, 0.5, 0.5], ["Sb", "2g", 0, 0.5, 0.8719], ["As", "1d", 0, 0, 0.5]], "relaxed_in": "r²SCAN", "starting_structure": "a calculated one from the Alexandria database"}, "values": {"mean_charges_e": {"Sr": 1.39, "Ni": -0.28, "Sb": -0.37, "As": -0.54}, "charges_of_unlike_sites_e": {"Sb1": -0.15, "Sb2": -0.48}, "mean_basin_volumes_Å3": {"Sr": 18.0, "Ni": 15.7, "Sb": 26.0, "As": 21.8}}, "ground_state": {"method": "r²SCAN", "program": "our DFT code", "energy_above_hull_meV_per_atom": 32, "magnetic_order": "none"}, "run_times": {"this_property": ["Our DFT code, r²SCAN single point with Bader charges (10 atoms, 432 k-points): 64 s on 4 vCPUs (AMD EPYC)."]}}